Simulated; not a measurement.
{"formula": "Ba3AsP2", "space_group": "P-62m", "property": "band gap", "method": {"name": "HSE06, without phonons or spin–orbit coupling, but for the values that name the coupling", "program": "dft", "known_error": "In our tests on 150 semiconductors to which it gave 1 to 4 eV, HSE06 missed the measured gap by 0.3 eV on average, and was up to about 1 eV too narrow in ionic ones."}, "values": {"band_gap_eV": 1.26, "gap_type": "indirect, but nearly direct", "valence_top_at": "Γ", "conduction_bottom_at": "A", "least_direct_gap_eV": 1.28, "least_direct_gap_at": "A", "band_gap_with_spin_orbit_eV": 1.23}, "structure": {"cell": {"a": 8.575, "c": 6.416}, "sites": [["Ba", "3f", 0.3094, 0, 0], ["Ba", "3g", 0.6349, 0, 0.5], ["As", "2e", 0, 0, 0.3091], ["P", "4h", "1/3", "2/3", 0.1799]], "relaxed_in": "r²SCAN+rVV10", "starting_structure": "a calculated one from the Open Quantum Materials Database"}, "ground_state": {"method": "r²SCAN+rVV10", "program": "dft", "energy_above_hull_meV_per_atom": 24, "band_gap_eV": 0.81, "magnetic_order": "none"}, "notes_on_the_results": {"notes": ["The gap with spin–orbit coupling is HSE06's, less the 0.03 eV that the coupling takes from the gap in r²SCAN on this structure."]}, "run_times": {"this_property": ["HSE06 single point with band energies (12 atoms, 80 k-points, bands at 5 k-points): 54 s on 16 vCPUs (AMD EPYC).", "r²SCAN single point, 2 runs (12 atoms): 12 s (36 k-points) and 21 s (150 k-points) on 4 vCPUs (AMD EPYC).", "r²SCAN single point with band energies (12 atoms, 80 k-points, bands at 64 k-points): 21 s on 16 vCPUs (AMD EPYC).", "r²SCAN single point with band energies, 2 runs (12 atoms, 80 k-points, bands at 11 k-points): 22 to 29 s each on 4 vCPUs (AMD EPYC).", "r²SCAN+SOC single point with band energies (12 atoms, 80 k-points, with a search for the band edges over many further k-points): 51 s on 16 vCPUs (AMD EPYC).", "Together these used 39 vCPU-minutes.", "Of these, the runs added for a study of the band edges with spin–orbit coupling (methods run: r²SCAN, r²SCAN+SOC) used 25 vCPU-minutes.", "A calculation may also rest on runs that weren't added for it."]}}